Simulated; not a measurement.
{"formula": "Ba2ReO5", "space_group": "Pnma", "property": "orbital make-up of the electronic states", "method": {"name": "r²SCAN, with Löwdin's projections of the states", "program": "our DFT code", "known_error": "In our tests on 61 crystals, our DFT code and VASP agreed within 0.05 eV on a centre and 1 point on a share nine times in ten, but another choice of orbitals often changes a share by 10 to 60% of itself, and typically moves a centre by 0.1 eV, or by 0.3 for an early metal's d and 0.7 for a metal's p."}, "notes": ["Our DFT code projects the states on free atoms' orbitals, made orthogonal by Löwdin's method, and our own script averages over energy, so counts and shares are approximate.", "A shell's centre is the mean energy of the middle 80% of its filled states, over all its element's atoms, and its marks are the means around their 10% and 90% points. Its count includes its share of the bonds, so a formally empty shell has one too.", "What a shell has below the lowest energy that is counted, as in the 2s bands of N, O and F, is left out, so its count can be short.", "Energies are from the valence-band top, and states are counted down to −12 eV, or −17 for Ba 5p. A shell may have gaps between its marks, so its centre is a mean and needn't be a level. Weight in a distant band can pull a mark far out, and the centre too.", "The shares of the highest filled and the lowest empty state are means over any states that are degenerate with them. Those within 0.3 eV can differ, since a flatter band nearby can outweigh that state.", "The rest of the states lies in shells that aren't named, such as most elements' outer s, or in no orbital, as between the atoms. Most metals' empty p shells aren't projected on, so their neighbours' counts and shares take in part of that weight.", "The empty d shell of Ba is projected on for the shares, and not for the counts.", "The d shell of Ba is wide enough to take in part of the neighbours' states, so its weight in the filled states can be too high.", "These states are calculated without spin–orbit coupling, which would split Ba 5p and Re 5d.", "The remaining notes are on the crystal's structure and ground state.", "The magnetic orders were compared without spin–orbit coupling, which is strong on Re, and can change which is lowest.", "r²SCAN can choose the wrong magnetic order, or give one to a crystal that really has none."], "caution": "The crystal's structure or ground state is in some doubt; see the notes after the results.", "values": {"filled_shells": {"Ba 5p": {"electrons_per_atom": 5.9, "centre_eV": -13.16, "lower_mark_eV": -13.6, "upper_mark_eV": -12.0}, "Re 5d": {"electrons_per_atom": 4.0, "centre_eV": -6.36, "lower_mark_eV": -7.7, "upper_mark_eV": -1.6}, "O 2p": {"electrons_per_atom": 5.0, "centre_eV": -4.6, "lower_mark_eV": -7.2, "upper_mark_eV": -2.9}}, "shares_within_0.3_eV_of_the_valence_band_top_percent": {"Re 5d": 53, "O 2p": 41, "Ba 5d": 4, "the rest": 2}, "shares_within_0.3_eV_of_the_conduction_band_bottom_percent": {"Re 5d": 55, "O 2p": 31, "Ba 5d": 9, "the rest": 4}, "shares_of_the_highest_filled_state_percent": {"Re 5d": 52, "O 2p": 44, "Ba 5d": 2, "the rest": 2}, "shares_of_the_lowest_empty_state_percent": {"Re 5d": 57, "O 2p": 24, "Ba 5d": 14, "the rest": 4}}, "structure": {"cell": {"a": 7.31, "b": 5.817, "c": 11.452}, "sites": [["Ba", "4c", 0.0315, 0.25, 0.2106], ["Ba", "4c", 0.3313, 0.25, 0.9224], ["Re", "4c", 0.3261, 0.25, 0.5646], ["O", "4a", 0, 0, 0], ["O", "4c", 0.226, 0.25, 0.4123], ["O", "4c", 0.4765, 0.25, 0.69], ["O", "8d", 0.1702, 0.0139, 0.6167]], "relaxed_in": "r²SCAN", "starting_structure": "a measured one from the Crystallography Open Database"}, "ground_state": {"method": "r²SCAN", "program": "our DFT code", "energy_above_hull_meV_per_atom": 0, "magnetic_order": "antiferromagnetic"}, "notes_on_the_results": {"notes": ["The highest energy at which Ba 5p holds most of the states is −12.81 eV, and the next band begins 4.90 eV above that.", "The remaining notes are on the crystal's structure and ground state.", "Against the structure on which the magnetic orders were first compared, the lowest one's relaxation strains the crystal by up to 2.0% and shifts atoms by up to 0.07 Å.", "Without a U, the gap in r²SCAN of a compound with moments on an open d shell can be several times too narrow."]}, "run_times": {"this_property": ["Our DFT code, r²SCAN single point with density of states, 2 runs (32 atoms, 60 k-points, 400-point k-mesh for the density of states, spin-polarised): 6.2 to 6.4 min each on 16 vCPUs (AMD EPYC).", "Of these, the runs added for the analysis of the shells (methods run: r²SCAN) used 99 vCPU-minutes.", "Of these, the runs added for the analysis of the band edges (methods run: r²SCAN) used 1.7 vCPU-hours.", "A calculation may also rest on runs that weren't added for it."]}}